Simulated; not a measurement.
{"formula": "Ti5MnSb2", "space_group": "I4/mcm", "property": "Bader charges", "method": {"name": "r²SCAN, with Bader's analysis of the density", "program": "our DFT code", "known_error": "In our tests on over 100 crystals, our DFT code's and VASP's mean charges of an element differed by 0.01 e in the median, and by about 0.3 e at most, in perchlorates, where our DFT code's match a calculation with all the electrons."}, "notes": ["Sites are numbered by element in the order of the structure's list, and are given only where an element's atoms differ by 0.05 e or more.", "A Bader charge is not an oxidation state: in a salt it's usually smaller, and in an alloy it also counts how the atoms share the space.", "Our own script averages the atoms' charges, and gives any maximum of the density on a bond between two like atoms of a non-metal or metalloid to those atoms.", "Electrons between the atoms, as in an electride, count as an atom's unless the density has a maximum there.", "The values leave out spin–orbit coupling.", "The remaining notes are on the crystal's structure and ground state.", "r²SCAN can give a metal moments that are too large, or that the real one lacks, and can choose the wrong order."], "values": {"mean_charges_e": {"Ti": 1.0, "Mn": -1.57, "Sb": -1.72}, "charges_of_unlike_sites_e": {"Ti1": 0.81, "Ti2": 1.05}, "mean_basin_volumes_Å3": {"Ti": 12.6, "Mn": 19.6, "Sb": 29.4}}, "structure": {"cell": {"a": 10.463, "c": 5.168}, "sites": [["Ti", "4b", 0, 0.5, 0.25], ["Ti", "16k", 0.0724, 0.2061, 0], ["Mn", "4a", 0, 0, 0.25], ["Sb", "8h", 0.1632, 0.6632, 0]], "relaxed_in": "r²SCAN", "starting_structure": "a calculated one from the Materials Project"}, "ground_state": {"method": "r²SCAN", "program": "our DFT code", "energy_above_hull_meV_per_atom": 4, "magnetic_order": "ferromagnetic"}, "run_times": {"this_property": ["Our DFT code, r²SCAN single point with Bader charges (16 atoms, 320 k-points, spin-polarised): 45 s on 16 vCPUs (AMD EPYC)."]}}